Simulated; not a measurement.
{"series": "Mo(Cp)* + O* → Mo* + cyclo[CH(O)CHCHCHCH]* (Cp is cyclopentadienyl, C5H5), on the clean faces of conductors", "what_changes": "the face", "about": "These values are gathered from the members' own records, and the series may have further members that aren't given here. A pair of members is compared in the methods that have both. The methods disagree on it if two put it in opposite orders, each by more than any stated margin, and it's otherwise too close to tell if one is within that margin. Signs are counted likewise. A percentage is null where the mean size is within the margin. Agreement between methods doesn't show that they're right.", "quantities": [{"quantity": "the reaction's energy, in eV", "methods_and_checks": ["Plane-wave PAW DFT. rev-vdW-DF2 made the structures and vibrations, from starts that learned potentials proposed, and r²SCAN+rVV10, optB88-vdW and RPBE are single points on those structures. optB88-vdW is close kin to rev-vdW-DF2, so their agreement shows little, and RPBE has no dispersion, so it binds large fragments too weakly. A star marks what is adsorbed. Each fragment is alone in its cell on a clean face, where a film that grows is crowded and rough. Energies are electronic, with no zero-point energy unless they say so. Against 9 binding energies of H, O and small molecules on Ru, Rh and Ir, derived from measurements, the mean absolute error was 0.33 eV (29% of the mean size) in rev-vdW-DF2, 0.49 (43%) in r²SCAN+rVV10, 0.33 (29%) in optB88-vdW and 0.29 (25%) in RPBE. In rev-vdW-DF2, all of them were too strong. RPBE's error is mostly that of NH₃ and two alkanes, which it binds too weakly or not at all. In rev-vdW-DF2, 7 differences between them of over 0.2 eV (0.61 on average) were 25% off, and 100% had the right sign. So rev-vdW-DF2 missed our pass mark (0.2 eV and 25%, with differences under 50% off and 85% right in sign). Trends between faces are barely tested. No measured case had a halogen, a precursor or a large ligand, or was on Mo or a compound. In all 26 whole reactions that were checked against tabulated enthalpies (of metal halides, carbonyls and RuO₄), all four methods put the way from the gaseous precursor to the film too far uphill, by a mean 1.6 to 1.9 eV a molecule (47% to 57% of the mean size). Their spread doesn't show this error, and how it's shared among the steps is unknown."], "members": [{"member": "Mo(110)", "note": "Mo(Cp)* has a ring that lies on the slab, and holds its Mo by only one carbon, so it's well on the way to splitting.", "rev-vdW-DF2": 1.6, "r²SCAN+rVV10": 1.68, "optB88-vdW": 1.58, "RPBE": 1.53}, {"member": "Mo(111)", "rev-vdW-DF2": 1.9, "r²SCAN+rVV10": 2.05, "optB88-vdW": 1.92, "RPBE": 2.09}, {"member": "Mo(321)", "rev-vdW-DF2": 1.71, "r²SCAN+rVV10": 1.86, "optB88-vdW": 1.59, "RPBE": 1.4}], "agreement": {"margin": 0.05, "all methods but RPBE": {"on_each_member's_sign": {"agree": 3, "disagree": 0}, "on_each_pair's_order": {"agree": 2, "disagree": 0, "too_close_to_tell": 1}}, "all methods": {"on_each_member's_sign": {"agree": 3, "disagree": 0}, "on_each_pair's_order": {"agree": 2, "disagree": 1}}, "r²SCAN+rVV10 against rev-vdW-DF2": {"on_each_member's_sign": {"agree": 3, "disagree": 0}, "on_each_pair's_order": {"agree": 3, "disagree": 0}, "mean_difference": 0.127, "mean_absolute_difference_as_percent_of_the_mean_size": 7.3, "mean_absolute_difference_in_changes_between_members_as_percent_of_their_mean_size": 23.3}, "optB88-vdW against rev-vdW-DF2": {"on_each_member's_sign": {"agree": 3, "disagree": 0}, "on_each_pair's_order": {"agree": 2, "disagree": 0, "too_close_to_tell": 1}, "mean_difference": -0.04, "mean_absolute_difference_as_percent_of_the_mean_size": 3.1, "mean_absolute_difference_in_changes_between_members_as_percent_of_their_mean_size": 46.7}, "RPBE against rev-vdW-DF2": {"on_each_member's_sign": {"agree": 3, "disagree": 0}, "on_each_pair's_order": {"agree": 2, "disagree": 1}, "mean_difference": -0.0633, "mean_absolute_difference_as_percent_of_the_mean_size": 10.9, "mean_absolute_difference_in_changes_between_members_as_percent_of_their_mean_size": 166.7}}}, {"quantity": "the barrier, as the rise from the reactants to the highest of them, the top and the products, in eV", "methods_and_checks": ["Plane-wave PAW DFT. rev-vdW-DF2 made the structures and vibrations, from starts that learned potentials proposed, and r²SCAN+rVV10, optB88-vdW and RPBE are single points on those structures. optB88-vdW is close kin to rev-vdW-DF2, so their agreement shows little, and RPBE has no dispersion, so it binds large fragments too weakly. A star marks what is adsorbed. Each fragment is alone in its cell on a clean face, where a film that grows is crowded and rough. Energies are electronic, with no zero-point energy unless they say so. Against 15 barriers of small molecules on Ru, Rh, Ir and NiAl, derived from measurements (three are those of functionals that match molecular beams, one of them RPBE), the mean absolute error was 0.41 eV (46% of the mean size) in rev-vdW-DF2, 0.50 (55%) in r²SCAN+rVV10, 0.35 (39%) in optB88-vdW and 0.16 (18%) in RPBE. On average rev-vdW-DF2 put the 7 from the gas 0.56 eV (77%) too low, the 5 splittings on the surface 0.29 eV (31%) too low and the 3 recombinations 0.28 eV (22%) too high. In rev-vdW-DF2, 29 differences between them of over 0.2 eV (0.87 on average) were 58% off, and 86% had the right sign. So rev-vdW-DF2 missed our pass mark (0.2 eV and 25%, with differences under 50% off and 85% right in sign). RPBE met it. Trends between faces are barely tested. No measured case had a halogen, a precursor or a large ligand, or was on Mo or a silicide. In all 26 whole reactions that were checked against tabulated enthalpies (of metal halides, carbonyls and RuO₄), all four methods put the way from the gaseous precursor to the film too far uphill, by a mean 1.6 to 1.9 eV a molecule (47% to 57% of the mean size). Their spread doesn't show this error, and how it's shared among the steps is unknown."], "members": [{"member": "Mo(110)", "note": "Mo(Cp)* has a ring that lies on the slab, and holds its Mo by only one carbon, so it's well on the way to splitting. On a rigid slab the saddle has no imaginary mode, so its lowest one is left out of the rates. ", "r²SCAN+rVV10": 2.37, "optB88-vdW": 2.23, "RPBE": 2.32}, {"member": "Mo(111)", "note": "On the lowest proposed path DFT couldn't converge this step's saddle, so the barrier is only an estimate, which may be too high or too low. ", "r²SCAN+rVV10": 3.63, "optB88-vdW": 3.33, "RPBE": 3.56}, {"member": "Mo(321)", "note": "On the lowest proposed path DFT couldn't converge this step's saddle, so the barrier is only an estimate, which may be too high or too low.", "rev-vdW-DF2": 2.42, "r²SCAN+rVV10": 2.61, "optB88-vdW": 2.25, "RPBE": 2.23}]}]}